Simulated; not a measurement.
{"formula": "La2Cu4GaSn3", "space_group": "P-4m2", "property": "Mössbauer parameters", "of": {"nucleus": "119Sn"}, "method": {"name": "r²SCAN", "program": "dft", "known_error": "In our tests its isomer shifts missed 27 measured ones by 0.12 mm/s on average, and its splittings were typically a quarter off, and too large for tin(II)."}, "notes": ["The parameters are for atoms at rest. Velocities are for the γ ray of 23.87 keV. The splitting has the sign of eQVzz, for the excited level's tabulated quadrupole moment Q of −132 mb (Stone, IAEA, INDC(NDS)-0833, 2021). A site's number counts its element's sites in the structure's order.", "The isomer shift is against CaSnO₃ or SnO₂, from the density at the nucleus by a straight line that is fitted to the measured shifts of 27 sites. How well it ranks similar crystals hasn't been tested.", "Spin–orbit coupling is left out, which can move the gradients at and beside Sn. In our tests it moved some heavy elements' by next to nothing, and Bi's in Bi₂Se₃ by over half."], "values": {"sites": {"Sn1": {"isomer_shift_mm_per_s": 1.78, "quadrupole_splitting_mm_per_s": 1.35, "Vzz_1e21_V_per_m2": -16.2, "asymmetry": 0, "Vzz_axis": "along c"}, "Sn2": {"isomer_shift_mm_per_s": 1.73, "quadrupole_splitting_mm_per_s": -0.3, "Vzz_1e21_V_per_m2": 3.65, "asymmetry": 0.12, "Vzz_axis": "along c (towards a neighbouring Cu)"}}, "mean_isomer_shift_mm_per_s": 1.75}, "structure": {"cell": {"a": 4.414, "c": 10.594}, "sites": [["La", "2g", 0, 0.5, 0.2484], ["Cu", "1a", 0, 0, 0], ["Cu", "1b", 0.5, 0.5, 0], ["Cu", "2g", 0, 0.5, 0.6271], ["Ga", "1c", 0.5, 0.5, 0.5], ["Sn", "1d", 0, 0, 0.5], ["Sn", "2g", 0, 0.5, 0.8697]], "relaxed_in": "r²SCAN", "starting_structure": "a calculated one from the Alexandria database"}, "ground_state": {"method": "r²SCAN", "program": "dft", "energy_above_hull_meV_per_atom": 0, "magnetic_order": "none"}, "notes_on_the_results": {"notes": ["By Löwdin's projections, Sn1's valence shell holds 1.37 s and 2.98 p electrons, of which the p orbital along the axis of Vzz holds 1.15 electrons, and the two across it 0.91 each on average; Sn2's valence shell holds 1.43 s and 3.30 p electrons, of which the p orbital along the axis of Vzz holds 1.08 electrons, and the two across it 1.11 each on average. These counts move charge from anions to cations, so they compare only between sites with like neighbours, and to about 0.03 electron. In our tests such counts followed large changes of a gradient, but not always those of about 10%. In a few test crystals an s electron was worth about +3.6 mm/s of shift, and a p electron −0.4."]}, "run_times": {"this_property": ["r²SCAN single point with electric field gradients, 2 runs (10 atoms): 26 s (968 k-points) and 45 s (1,960 k-points) on 16 vCPUs (AMD EPYC).", "r²SCAN single point (10 atoms, 432 k-points): 69 s on 4 vCPUs (AMD EPYC).", "Together these used 24 vCPU-minutes."]}}